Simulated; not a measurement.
{"formula": "CsTcO4", "space_group": "I4_1/a", "property": "Bader charges", "method": {"name": "r²SCAN, with Bader's analysis of the density", "program": "our DFT code", "known_error": "In our tests on over 100 crystals, our DFT code's and VASP's mean charges of an element differed by 0.01 e in the median, and by about 0.3 e at most, in perchlorates, where our DFT code's match a calculation with all the electrons."}, "notes": ["A Bader charge is not an oxidation state: in a salt it's usually smaller, and in an alloy it also counts how the atoms share the space.", "Our own script averages the atoms' charges, and gives any maximum of the density on a bond between two like atoms of a non-metal or metalloid to those atoms.", "The remaining notes are on the crystal's structure and ground state.", "The gap in r²SCAN is typically 20 to 30% too narrow, by our tests."], "caution": "The crystal's structure or ground state is in some doubt; see the notes after the results.", "structure": {"origin_choice": 2, "cell": {"a": 5.989, "c": 14.245}, "sites": [["Cs", "4a", 0, 0.25, 0.125], ["Tc", "4b", 0, 0.25, 0.625], ["O", "16f", 0.0787, 0.029, 0.694]], "relaxed_in": "r²SCAN", "starting_structure": "a calculated one from the Open Quantum Materials Database"}, "values": {"mean_charges_e": {"Cs": 0.93, "Tc": 2.59, "O": -0.88}, "mean_basin_volumes_Å3": {"Cs": 36.1, "Tc": 11.3, "O": 19.6}}, "ground_state": {"method": "r²SCAN", "program": "our DFT code", "energy_above_hull_meV_per_atom": 5, "magnetic_order": "none"}, "notes_on_the_results": {"notes": ["The remaining notes are on the crystal's structure and ground state.", "The crystal lies 5 meV per atom above another structure of this formula, one from the Materials Project in space group Pnma."]}, "run_times": {"this_property": ["Our DFT code, r²SCAN single point with Bader charges (12 atoms, 147 k-points): 11 s on 4 vCPUs (AMD EPYC)."]}}